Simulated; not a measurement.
{"formula": "Y3Pd2Cu4", "space_group": "C2/m", "property": "electric field gradients and quadrupole couplings", "method": {"name": "r²SCAN", "program": "our DFT code", "known_error": "In our tests on 74 crystals, 83 quadrupole couplings of various elements lay typically 10% from the measured ones, and within 25% four times in five, though small ones can be far off."}, "notes": ["The gradients are for atoms at rest. Vzz is the tensor's principal value of largest size. A coupling is the size of eQVzz/h, for the isotope's tabulated quadrupole moment Q (Stone, IAEA, INDC(NDS)-0833, 2021). A site's number counts its element's sites in the structure's order.", "The gradient at Pd is what is left of large parts that cancel. In our repeats of gradients over 0.3 × 10²¹ V/m² that passed our other checks, our DFT code's and VASP's sizes differed by over a quarter at 3 of 36 sites of Pd and 12 of 55 of Pt."], "caution": "Some of these results are doubtful; see the notes after them.", "structure": {"cell": {"a": 10.382, "b": 4.215, "c": 8.294, "beta": 110.84}, "sites": [["Y", "2a", 0, 0, 0], ["Y", "4i", 0.3312, 0, 0.3365], ["Pd", "4i", 0.3895, 0, 0.7286], ["Cu", "4i", 0.05, 0, 0.392], ["Cu", "4i", 0.2755, 0, 0.9517]], "relaxed_in": "r²SCAN", "starting_structure": "a calculated one from the Alexandria database"}, "values": {"sites": {"Y1": {"Vzz_1e21_V_per_m2": -2.53, "asymmetry": 0.8}, "Y2": {"Vzz_1e21_V_per_m2": -2.24, "asymmetry": 0.01}, "Pd": {"Vzz_1e21_V_per_m2": 7.8, "asymmetry": 0.64, "isotope": "105Pd", "quadrupole_coupling_size_MHz": 124, "highest_NQR_line_MHz": 35.0}, "Cu1": {"Vzz_1e21_V_per_m2": 5.75, "asymmetry": 0.2, "Vzz_axis": "at 90° to its shortest bond (to Cu)", "isotope": "63Cu", "quadrupole_coupling_size_MHz": 30.6, "highest_NQR_line_MHz": 15.4}, "Cu2": {"Vzz_1e21_V_per_m2": 5.15, "asymmetry": 0.13, "Vzz_axis": "at 89° to its shortest bond (to Cu)", "isotope": "63Cu", "quadrupole_coupling_size_MHz": 27.4, "highest_NQR_line_MHz": 13.7}}}, "ground_state": {"method": "r²SCAN", "program": "our DFT code", "energy_above_hull_meV_per_atom": 59, "magnetic_order": "none"}, "notes_on_the_results": {"notes": ["By Löwdin's projections, Cu1's d orbitals hold 9.75 electrons, and dxy + dx²−y² − (dxz + dyz)/2 − dz² is −0.02, with z along the axis of Vzz; Cu2's d orbitals hold 9.75 electrons, and dxy + dx²−y² − (dxz + dyz)/2 − dz² is −0.02, with z along the axis of Vzz. These counts move charge from anions to cations, so they compare only between sites with like neighbours, and to about 0.03 electron. A positive imbalance makes Vzz more positive, but uneven p orbitals, which aren't counted, often outweigh it.", "At Y1, Y2 and Pd, a coarser mesh of k-points may change the gradient by up to a quarter, or by 0.04 × 10²¹ V/m² where it is small."]}, "run_times": {"this_property": ["Our DFT code, r²SCAN single point with electric field gradients, 2 runs (9 atoms): 26 s (1,200 k-points) and 41 s (2,800 k-points) on 16 vCPUs (AMD EPYC).", "Our DFT code, r²SCAN single point (9 atoms, 576 k-points): 11 s on 16 vCPUs (AMD EPYC).", "Together these used 21 vCPU-minutes."]}}